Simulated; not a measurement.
{"formula": "Co3ZnIn2", "space_group": "P4/mmm", "property": "electric field gradients and quadrupole couplings", "method": {"name": "r²SCAN", "program": "dft", "known_error": "In our tests on 74 crystals, none a known magnet or with a U, 83 quadrupole couplings lay typically 10% from the measured ones, but small ones can be far off, and in four salts with nearly degenerate d orbitals Fe's Mössbauer splittings were mostly 1.6 to 3 times too large."}, "notes": ["The gradients are for atoms at rest. Vzz is the tensor's principal value of largest size. A coupling is the size of eQVzz/h, for the isotope's tabulated quadrupole moment Q (Stone, IAEA, INDC(NDS)-0833, 2021). A site's number counts its element's sites in the structure's order.", "Spin–orbit coupling is left out, which can move the gradients at and beside In. In our tests it moved some heavy elements' by next to nothing, and Bi's in Bi₂Se₃ by over half.", "The gradients are those of the magnetic state, whose order, uneven filling of the orbitals or slight distortion can give a site a gradient or an asymmetry that the structure's symmetry forbids. Where it makes a site's atoms differ, the largest is given. An NQR line leaves out the hyperfine field of that order, which would split it.", "The remaining notes are on the crystal's structure and ground state.", "r²SCAN puts the magnetic metals Cr, Fe and Co too low in energy beside many of their compounds, so one that has been made can seem unstable, most of all where that element is among its competing phases.", "r²SCAN can give a metal moments that are too large, or that the real one lacks, and can choose the wrong order."], "caution": "Some of these results are doubtful; see the notes after them.", "values": {"sites": {"Co1": {"Vzz_1e21_V_per_m2": 1.66, "asymmetry": 0.23, "isotope": "59Co", "quadrupole_coupling_size_MHz": 16.8, "highest_NQR_line_MHz": 3.59}, "Co2": {"Vzz_1e21_V_per_m2": -1.95, "asymmetry": 0.37, "isotope": "59Co", "quadrupole_coupling_size_MHz": 19.8, "highest_NQR_line_MHz": 4.18}, "Zn": {"Vzz_1e21_V_per_m2": 1.13, "asymmetry": 0.75, "isotope": "67Zn", "quadrupole_coupling_size_MHz": 3.34, "highest_NQR_line_MHz": 0.922}, "In": {"Vzz_1e21_V_per_m2": 0.79, "asymmetry": 0.38, "Vzz_axis": "at right angles to c", "isotope": "115In", "quadrupole_coupling_size_MHz": 14.7, "highest_NQR_line_MHz": 2.43}}}, "structure": {"cell": {"a": 3.087, "c": 8.976}, "sites": [["Co", "1a", 0, 0, 0], ["Co", "2g", 0, 0, 0.3512], ["Zn", "1d", 0.5, 0.5, 0.5], ["In", "2h", 0.5, 0.5, 0.1753]], "relaxed_in": "r²SCAN", "starting_structure": "a guess, made by putting other elements into a known structure and scaling its cell"}, "ground_state": {"method": "r²SCAN", "program": "dft", "energy_above_hull_meV_per_atom": 190, "magnetic_order": "antiferromagnetic"}, "notes_on_the_results": {"notes": ["By Löwdin's projections, In's p orbital along the axis of Vzz holds 0.82 electrons, and the two across it 0.88 each on average. These counts move charge from anions to cations, so they compare only between sites with like neighbours, and to about 0.03 electron. In our tests an imbalance of under 0.2 electron followed the gradient poorly.", "At Co1, Co2 and Zn, a coarser mesh of k-points may change the gradient by up to a quarter, or by 0.04 × 10²¹ V/m² where it is small.", "The remaining notes are on the crystal's structure and ground state.", "In its magnetic order, a distortion strains the crystal by up to 1.9%, which is averaged out in the structure that is given."]}, "run_times": {"this_property": ["r²SCAN single point with electric field gradients, 2 runs (12 atoms, spin-polarised): 55 s (528 k-points) and 91 s (1,080 k-points) on 16 vCPUs (AMD EPYC).", "r²SCAN single point (12 atoms, 528 k-points, spin-polarised): 54 s on 16 vCPUs (AMD EPYC).", "Together these used 53 vCPU-minutes."]}}